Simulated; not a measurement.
{"material": "amorphous Hf₄₄Si₃₈Zr₁₈ oxynitride with 28% N", "family": "amorphous high-κ oxides", "design": {"base": "Hf", "second": "Zr", "second_percent": 18, "third": "Si", "third_percent": 38, "fourth": null, "fourth_percent": 0, "nitrogen": 28}, "nominal_atomic_percent": {"Hf": 15.97, "N": 17.83, "O": 45.86, "Si": 13.8, "Zr": 6.54}, "method": "One cell of this glass, which learned potentials quenched from the melt and DFT then relaxed. One cell's values scatter about the glass's. Springs kept the hot anions from pairing. So fast a quench leaves more disorder than a real glass has, and the composition may really crystallise or unmix. VASP then calculated the cells in r²SCAN+rVV10 at one k-point, without spin. A cell counts as relaxed if no force is over 0.15 eV/Å. A learned potential proposes how the ions follow a strain or a field, and directions in which it slides are pinned. That can leave one cell's modulus a fifth too high. The moduli are Voigt's averages, an upper bound. Neighbours are counted within 1.32 times the cation's usual distance to its three nearest anions, and their means are over the cations. The mean bond length averages each kind of bond's median. The formation energy is from the elements' crystals and molecules, whose runs had their own cutoff and k-meshes, with no correction. The electrons' responses are plain r²SCAN's. The spectrum is of independent electrons on a finer mesh, with the empty bands raised by HSE06's shift. Tauc's line is fitted where α is 30,000 to 200,000 per cm, and no gap is given where it ends well below the cells' lowest transitions. The index is at 633 nm, from ε∞ in a finite field, with that spectrum's dispersion.", "check_against_measurements": {"summary": "Against measurements on dense films and bulk glasses of oxides and oxynitrides, this method's mean error, and its root-mean-square error in a change, were: density 1% low and 5% (45 cases); Young's modulus 18% low and 21% (29 cases); index 1% high and 3% (34 cases); dielectric constant κ 3% low and 37% (76 cases); Tauc gap 13% low and 23% (31 cases, and 1 with no value). Over amorphous materials of all sorts, they were 1% high and 2% for 50 bond lengths, and 1% high and 13% for 53 coordination numbers. No formation energy or thermal conductivity was compared.", "properties": {"density": {"bar": "met", "least_change_taken_as_resolved": "12%"}, "Young's modulus": {"bar": "missed, with an error in a change of 21% (23% among films), against a bar of 11% and 64% for predicting no change", "least_change_taken_as_resolved": "26%"}, "refractive index": {"bar": "missed, with an error in a change of 4.1% among films, against a bar of 3.5% and 19% for predicting no change", "least_change_taken_as_resolved": "7%"}, "dielectric constant κ": {"bar": "missed, with an error in a change of 37% (45% among films), against a bar of 15% and 90% for predicting no change", "least_change_taken_as_resolved": "57%"}, "Tauc gap": {"bar": "missed, with an error in a change of 23%, against a bar of 9% and 39% for predicting no change", "least_change_taken_as_resolved": "26%"}, "mean bond length": {"bar": "missed, with an error in a change of 2.7% among films, against a bar of 2% and 22% for predicting no change", "least_change_taken_as_resolved": "4%"}, "mean coordination number": {"bar": "missed, with an error in a change of 13% (15% among films), against a bar of 10% and 69% for predicting no change", "least_change_taken_as_resolved": "17%"}}}, "atoms_in_the_cell": {"Hf": 16, "N": 18, "O": 47, "Si": 14, "Zr": 7}, "density_g_per_cm3": 6.129, "youngs_modulus_gpa": 109.066, "mean_coordination": 5.027, "mean_bond_length_angstrom": 1.983, "formation_energy_ev_per_atom": -2.78, "bulk_modulus_gpa": 73.679, "shear_modulus_gpa": 43.512, "failures": [], "structure_from_the_learned_potential": {"cubic_cell_side_angstrom": 11.024, "positions_angstrom": {"Hf": [[7.602, 5.254, 3.902], [3.405, 3.114, 8.043], [2.993, 1.174, 10.418], [8.393, 9.829, 6.269], [10.574, 4.817, 2.835], [1.828, 1.813, 2.449], [0.929, 3.584, 0.135], [7.304, 10.583, 3.555], [7.044, 6.679, 6.953], [2.255, 10.112, 7.264], [10.21, 6.496, 5.524], [4.883, 6.912, 3.687], [0.006, 10.669, 4.574], [2.279, 7.921, 4.91], [3.922, 6.613, 7.519], [9.787, 7.588, 8.671]], "N": [[5.515, 8.14, 7.375], [1.923, 5.626, 11.013], [4.607, 2.4, 6.346], [3.073, 10.162, 9.383], [4.564, 5.489, 0.495], [4.543, 1.851, 9.343], [0.252, 7.999, 4.39], [5.315, 10.008, 0.395], [10.805, 1.739, 4.277], [1.365, 3.927, 2.4], [0.554, 9.371, 8.72], [1.629, 2.558, 9.374], [9.102, 10.08, 4.426], [0.204, 4.877, 4.822], [6.525, 10.186, 5.48], [9.329, 6.489, 3.396], [3.538, 4.98, 8.779], [4.097, 10.502, 6.629]], "O": [[7.25, 1.304, 10.043], [1.119, 10.846, 10.887], [8.45, 5.183, 6.116], [9.005, 3.71, 3.475], [4.3, 4.829, 3.429], [1.645, 8.305, 0.068], [10.861, 6.641, 7.384], [7.442, 5.176, 0.005], [6.535, 6.711, 4.86], [4.851, 8.088, 2.155], [0.202, 1.882, 1.075], [2.725, 2.803, 0.716], [10.827, 3.005, 7.242], [6.161, 1.337, 1.349], [0.909, 10.941, 2.727], [0.375, 6.703, 1.87], [10.527, 7.006, 10.388], [10.445, 0.942, 8.871], [3.657, 6.264, 5.504], [10.114, 4.518, 0.649], [9.048, 3.82, 9.349], [8.983, 9.618, 8.448], [8.059, 1.371, 3.38], [3.88, 7.381, 9.56], [4.36, 8.611, 4.809], [8.679, 2.262, 5.778], [8.214, 2.888, 0.791], [6.05, 10.775, 8.515], [6.48, 5.922, 2.334], [10.39, 10.636, 6.643], [2.583, 3.926, 6.343], [5.564, 5.307, 7.02], [2.477, 8.039, 6.969], [10.231, 8.984, 1.918], [7.224, 9.169, 2.183], [3.434, 0.634, 1.396], [5.173, 0.045, 3.22], [6.405, 7.533, 0.151], [2.675, 1.869, 4.291], [6.938, 2.396, 7.865], [8.665, 7.89, 6.318], [1.822, 9.953, 5.264], [8.061, 6.669, 8.634], [1.614, 1.122, 7.216], [2.777, 6.931, 3.155], [6.454, 3.837, 4.609], [8.691, 0.304, 0.935]], "Si": [[8.677, 4.13, 10.891], [7.584, 1.433, 0.562], [10.373, 10.451, 8.277], [10.448, 7.72, 2.907], [6.194, 5.953, 0.695], [9.139, 2.206, 4.224], [6.013, 8.703, 1.241], [1.617, 9.535, 10.044], [0.567, 1.931, 8.211], [3.523, 5.855, 10.223], [0.822, 6.914, 0.266], [5.001, 0.217, 1.584], [6.137, 1.36, 8.871], [5.187, 9.302, 6.106]], "Zr": [[10.599, 10.871, 1.209], [4.344, 0.881, 5.164], [8.548, 3.418, 7.361], [4.99, 9.337, 9.409], [0.997, 3.164, 5.42], [2.953, 5.224, 2.034], [4.708, 4.233, 5.41]]}}, "structure_relaxed_by_dft": {"cubic_cell_side_angstrom": 10.985, "positions_angstrom": {"Hf": [[7.572, 5.234, 3.878], [3.432, 3.086, 8.021], [2.985, 1.159, 10.398], [8.33, 9.841, 6.277], [10.551, 4.82, 2.831], [1.789, 1.793, 2.443], [0.897, 3.565, 0.11], [7.321, 10.534, 3.49], [7.011, 6.64, 6.921], [2.244, 10.068, 7.223], [10.161, 6.5, 5.512], [4.868, 6.897, 3.635], [0.021, 10.581, 4.561], [2.276, 7.886, 4.864], [3.874, 6.577, 7.471], [9.722, 7.561, 8.631]], "N": [[5.49, 8.1, 7.334], [1.903, 5.614, 10.971], [4.627, 2.375, 6.327], [3.074, 10.121, 9.344], [4.55, 5.448, 0.471], [4.547, 1.808, 9.319], [0.235, 8.047, 4.363], [5.324, 10.009, 0.388], [10.786, 1.739, 4.242], [1.351, 3.91, 2.377], [0.55, 9.32, 8.71], [1.646, 2.541, 9.344], [9.058, 10.042, 4.435], [0.235, 4.902, 4.817], [6.493, 10.16, 5.42], [9.29, 6.477, 3.409], [3.488, 4.959, 8.742], [4.092, 10.464, 6.616]], "O": [[7.26, 1.259, 10.035], [1.122, 10.828, 10.846], [8.428, 5.177, 6.068], [8.992, 3.716, 3.5], [4.305, 4.804, 3.402], [1.643, 8.293, 0.105], [10.828, 6.613, 7.367], [7.425, 5.155, 10.97], [6.503, 6.687, 4.839], [4.765, 8.052, 2.083], [0.151, 1.879, 1.055], [2.692, 2.795, 0.715], [10.805, 3.022, 7.215], [6.059, 1.429, 1.331], [0.872, 10.889, 2.696], [0.347, 6.695, 1.87], [10.478, 7.002, 10.348], [10.399, 0.948, 8.827], [3.638, 6.239, 5.458], [10.076, 4.532, 0.679], [9.115, 3.768, 9.349], [8.936, 9.603, 8.436], [7.991, 1.406, 3.407], [3.862, 7.353, 9.511], [4.347, 8.579, 4.772], [8.671, 2.222, 5.797], [8.196, 2.88, 0.815], [6.085, 10.713, 8.457], [6.466, 5.925, 2.304], [10.389, 10.572, 6.618], [2.608, 3.917, 6.333], [5.532, 5.271, 7.008], [2.454, 8.013, 6.93], [10.143, 8.966, 1.886], [7.175, 9.03, 2.208], [3.391, 0.626, 1.418], [5.186, 0.024, 3.195], [6.347, 7.512, 0.099], [2.684, 1.885, 4.248], [6.946, 2.408, 7.88], [8.629, 7.891, 6.357], [1.86, 9.929, 5.212], [8.039, 6.557, 8.596], [1.612, 1.119, 7.178], [2.76, 6.889, 3.129], [6.453, 3.795, 4.589], [8.552, 0.27, 1.084]], "Si": [[8.666, 4.114, 10.866], [7.521, 1.441, 0.607], [10.344, 10.407, 8.255], [10.378, 7.719, 2.894], [6.167, 5.93, 0.664], [9.118, 2.202, 4.228], [5.968, 8.668, 1.217], [1.624, 9.504, 10.02], [0.573, 1.934, 8.178], [3.497, 5.834, 10.179], [0.812, 6.901, 0.274], [4.969, 0.236, 1.58], [6.148, 1.333, 8.857], [5.175, 9.267, 6.071]], "Zr": [[10.522, 10.844, 1.186], [4.367, 0.859, 5.139], [8.55, 3.424, 7.347], [4.985, 9.286, 9.365], [1.022, 3.165, 5.392], [2.953, 5.165, 2.01], [4.71, 4.209, 5.382]]}}, "run_times": ["melt and quench on the learned potential PET-MAD-S 1.6 (with VASP's single points, to correct its pressure), 6 runs (99 to 102 atoms): 5,676 to 6,120 s each on 4 vCPUs (AMD EPYC).", "r²SCAN+rVV10 relaxation in VASP, 6 runs (99 to 102 atoms): 282 to 935 s each on 16 vCPUs (AMD EPYC).", "r²SCAN response to a field in VASP, 4 runs (99 to 102 atoms): 1,862 to 3,262 s each on 16 vCPUs (AMD EPYC).", "r²SCAN+rVV10 force constants in VASP, 4 runs (99 to 102 atoms): 615 to 816 s each on 16 vCPUs (AMD EPYC).", "r²SCAN+rVV10 elastic constants in VASP, 6 runs (99 to 102 atoms): 763 to 1,568 s each on 16 vCPUs (AMD EPYC, Intel Xeon).", "HSE06 levels in VASP, 4 runs (99 to 102 atoms): 232 to 270 s each on 16 vCPUs (AMD EPYC).", "r²SCAN optical spectrum in VASP, 4 runs (99 to 102 atoms): 594 to 1,297 s each on 16 vCPUs (AMD EPYC, Intel Xeon)."]}